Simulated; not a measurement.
{"formula": "Tl3BiF6", "space_group": "C2/m", "property": "spin–orbit splittings at the band edges", "method": {"name": "r²SCAN with spin–orbit coupling", "program": "dft", "known_error": "In our tests on 11 semiconductors with no atom heavier than tellurium, r²SCAN's split-off energies were typically 5% under the measured ones (in Carrier and Wei, arXiv:cond-mat/0403409), while its gaps are usually too narrow, and its spin splittings have had only one test against measurement (Sakano et al., arXiv:1205.3005)."}, "notes": ["The bands, and so the gap, were made self-consistent with spin–orbit coupling, with no atom moved.", "The crystal has an inversion, which with time reversal keeps every level twofold, so no band's spins are split.", "Coordinates of k are in the reciprocal axes of the conventional cell.", "The remaining notes are on the crystal's structure and ground state.", "Without spin–orbit coupling, the gap in r²SCAN of a compound of Pb, Bi or Po can be far wider than the real one, as it is in PbTe and Bi₂Te₃.", "With spin–orbit coupling a gap in r²SCAN is usually too narrow, so it needn't be nearer the real one than the gap without."], "values": {"r²SCAN_gap_without_the_coupling_eV": 3.15, "r²SCAN_gap_with_the_coupling_eV": 2.91, "valence_top_at": "Γ", "conduction_bottom_at": "zone-boundary point k = (0.5, 0.5, −0.5)", "valence_spin_splitting_meV": 0, "valence_spin_splitting_coefficient_α_eV_Å": 0, "conduction_spin_splitting_meV": 0, "conduction_spin_splitting_coefficient_α_eV_Å": 0}, "structure": {"cell": {"a": 11.446, "b": 6.516, "c": 6.945, "beta": 124.82}, "sites": [["Tl", "2a", 0, 0, 0], ["Tl", "4i", 0.2502, 0, 0.7251], ["Bi", "2d", 0, 0.5, 0.5], ["F", "4i", 0.2813, 0, 0.1602], ["F", "8j", 0.08, 0.2576, 0.3658]], "relaxed_in": "r²SCAN", "starting_structure": "a calculated one from the Alexandria database"}, "ground_state": {"method": "r²SCAN", "program": "dft", "energy_above_hull_meV_per_atom": 49, "magnetic_order": "none"}, "notes_on_the_results": {"notes": ["Without the coupling, neither edge is a threefold level that lies clear of the other bands, so no split-off energy is given.", "The remaining notes are on the crystal's structure and ground state.", "Another structure of this formula, one from Alexandria in space group P2_1/c, lies 6 meV per atom below the crystal."]}, "run_times": {"this_property": ["r²SCAN+SOC single point with band energies (10 atoms, 48 k-points, with a search for the band edges over many further k-points): 10 s on 16 vCPUs (Intel Xeon)."]}}